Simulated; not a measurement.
{"material": "amorphous SiO₂/largely crystalline HfO₂ with an oxide layer of 75% Ga and 25% Al", "family": "dipole layers between amorphous silica and largely crystalline hafnia", "design": {"dopant": "Al", "codopant": "Ga", "share": 75}, "added_cations_1e14_per_cm2": {"Al": 1.81, "Ga": 5.44}, "method": "Learned potentials made this structure. NEP89 quenched the two films, and PET-MAD relaxed them, and then, with every mass set to 25 u, melted the middle of the stack at 5000 K, held it at 3200 K for 4.5 ps, cooled it to 1400 K in 9 ps and then to 100 K, and relaxed it. r²SCAN at 500 eV (PAW, Γ point, dipole correction) then relaxed it for up to 12 steps, towards 0.12 eV/Å. Atoms tagged 0 stayed where the potentials put them, and those tagged 2 moved as one body. The undoped stacks' and crystalline oxides' values were calculated beforehand in the DFT code, with the same PAW files. A threshold shift is the vacuum step of a blank, which is the same stack with a layer of HfO₂, less this stack's.", "check_against_measurements": "This method missed its check: for six elements, differences between mean shifts were 0.32 V off, where 0.25 was allowed and predicting no change gives 0.44. That supports a large change's direction, and not its size. The other quantities are unchecked. Measured with Al alone, in other stacks: +40 mV for each 10¹⁴/cm² (Suarez-Segovia et al., IEEE Electron Device Letters), and +0.12 V for 0.56 nm of its oxide (Zheng et al., IEEE Transactions on Electron Devices, 2022). No measured shift was compared for Ga.", "limits": "There is no silicon channel, gate metal or fixed charge, and the layer was put at the interface by hand. The potentials have no explicit long-range electrostatics. PET-MAD's energies favour large dipoles more than r²SCAN's do, so it probably exaggerates differences between layers. The slab's free faces can set its gap. The melt's height is fixed by an assumed volume for each oxide, which the added thickness mostly repeats.", "note": "This is one small glass. Its step scatters from glass to glass by 0.6 to 1.2 V, depending on the layer, so only the mean of many is a prediction. A state's shares are as the DFT code divides it among the atoms, and another division would give other shares.", "zero_of_the_shifts": "The blank only adds HfO₂ to HfO₂, which should shift nothing, yet its vacuum step lies 0.26 ± 0.05 V from that of the stack with no layer, for an unknown cause. So the zero of these shifts is unsure by about that much, and those from the blank were mostly more negative than the measured ones.", "threshold_shift_of_all_cells_V": {"mean": 0.098, "standard_error": 0.073, "cells": 128, "mean_from_the_stack_with_no_layer": 0.363}, "r2SCAN": {"vacuum_step_hafnia_less_silica_eV": -1.545, "slab_gap_eV": 4.523, "highest_filled_state_shares": {"O": 0.96, "Si": 0.0, "Hf": 0.04, "Al": 0.0, "Ga": 0.0}, "lowest_empty_state_shares": {"O": 0.57, "Si": 0.02, "Hf": 0.17, "Al": 0.01, "Ga": 0.22}, "threshold_shift_V": 0.4, "largest_force_left_eV_per_angstrom": 0.066, "dopants": {"Al": {"effective_coordination_number": 4.75, "oxygen_bond_angstrom": 1.834, "share_of_its_oxygens_on_Si": 0.1, "share_of_its_oxygens_on_Hf": 0.8}, "Ga": {"effective_coordination_number": 3.58, "oxygen_bond_angstrom": 1.828, "share_of_its_oxygens_on_Si": 0.11, "share_of_its_oxygens_on_Hf": 0.84}}, "Si_O_Si_bridges": 45, "oxygens_on_one_Si": 6, "O_O_bonds": 0}, "structure_from_the_learned_potentials": {"cell_angstrom": [10.5, 10.5, 29.0], "elements": "O O O O O O O O O Si O O Si Si O Si Si Si O O O O O O O Si O O O O O Si O O O O O O O O O O Si Si Si O Si O O O Si O O O Si Si O O Si Si Si O Si O Si Si O O Si O Si Si O Hf O O Hf Hf Hf O O Hf Hf O O O O Hf O O O O Hf Hf Hf Hf Hf O O O O Hf Hf O O O Hf O Hf O O O Hf Hf O O Hf O O Hf O Hf O O O Hf Hf O O O O O O Hf O O O O O O O O O O O O O O O O Al O Al Ga Ga Ga O O Ga O O Ga Ga O", "tags": "01101110110101000101001000100111001000011100110111111101000100000100111121112212122111121122111111222112222212221121222222121221111122122212111111111111111111111111", "positions_angstrom": [[2.528, 2.356, 8.02], [2.876, 8.578, 11.063], [9.187, 10.356, 10.926], [9.384, 2.866, 5.747], [2.902, 2.143, 12.596], [1.281, 4.056, 12.218], [8.766, 10.056, 18.184], [5.701, 1.542, 8.405], [4.416, 1.866, 10.547], [1.712, 7.727, 10.247], [9.777, 0.232, 6.017], [1.625, 6.308, 11.03], [1.121, 2.605, 8.794], [9.558, 0.533, 12.346], [4.651, 5.591, 5.477], [5.046, 5.304, 8.632], [5.757, 1.38, 6.792], [9.275, 9.074, 9.942], [10.267, 6.33, 7.833], [7.913, 3.934, 12.304], [6.161, 8.542, 8.135], [0.676, 4.146, 8.637], [6.071, 8.648, 15.577], [8.3, 8.687, 6.465], [2.06, 7.514, 8.618], [2.782, 2.344, 6.401], [4.271, 0.003, 12.388], [6.246, 7.569, 5.692], [6.214, 5.723, 7.6], [7.905, 8.142, 9.961], [0.184, 8.318, 10.325], [1.022, 5.626, 12.383], [2.756, 3.814, 5.713], [6.211, 10.37, 6.318], [7.081, 2.226, 10.487], [10.495, 1.789, 7.952], [9.468, 9.701, 8.471], [2.093, 6.323, 6.308], [4.251, 1.66, 6.179], [5.517, 8.781, 10.872], [1.397, 2.204, 10.31], [7.389, 6.318, 11.889], [6.706, 8.83, 6.638], [8.045, 3.649, 6.333], [4.262, 8.963, 11.896], [4.888, 1.545, 15.027], [3.29, 5.213, 6.296], [9.894, 5.775, 12.472], [0.24, 1.654, 12.456], [5.292, 6.59, 9.658], [4.354, 1.592, 12.138], [5.462, 4.009, 9.484], [8.202, 1.338, 12.783], [8.623, 8.059, 16.681], [1.117, 7.121, 7.347], [7.241, 2.426, 12.087], [1.428, 1.684, 5.752], [7.371, 4.934, 5.505], [9.78, 4.975, 8.599], [1.482, 2.51, 11.9], [6.162, 5.963, 5.994], [6.855, 2.518, 6.357], [9.676, 9.382, 6.9], [8.59, 4.231, 7.773], [10.389, 1.69, 6.321], [6.258, 7.961, 9.664], [3.717, 4.89, 7.826], [0.492, 8.458, 6.655], [4.597, 8.294, 15.023], [9.115, 5.155, 10.071], [5.663, 2.431, 9.708], [8.622, 5.307, 11.597], [3.438, 9.009, 23.523], [1.689, 6.75, 15.637], [10.412, 0.573, 19.955], [1.426, 10.194, 18.016], [1.689, 2.609, 23.093], [1.689, 7.858, 23.09], [10.27, 4.199, 17.651], [6.94, 6.568, 23.459], [3.273, 2.597, 19.481], [3.438, 5.194, 21.992], [5.189, 7.857, 23.091], [0.869, 2.393, 17.984], [10.442, 5.919, 16.186], [4.458, 8.208, 13.362], [7.012, 5.371, 19.881], [10.442, 10.444, 21.992], [5.165, 8.636, 18.095], [7.242, 5.945, 15.009], [10.436, 3.759, 23.516], [5.188, 9.324, 21.703], [1.772, 1.215, 19.364], [5.08, 1.341, 19.247], [5.283, 6.909, 19.349], [10.364, 9.036, 17.398], [5.19, 5.091, 15.866], [7.194, 7.91, 19.128], [10.44, 6.57, 23.459], [3.44, 1.319, 23.465], [1.689, 4.073, 21.701], [6.992, 9.174, 17.384], [3.246, 9.214, 18.087], [8.691, 9.328, 21.699], [1.691, 1.346, 21.511], [8.692, 6.599, 21.505], [8.689, 2.607, 23.085], [10.44, 9.011, 23.517], [8.585, 1.185, 19.347], [6.936, 3.757, 23.512], [5.186, 1.345, 21.505], [6.94, 1.318, 23.456], [8.707, 6.654, 19.454], [1.677, 6.578, 19.319], [5.189, 6.596, 21.507], [6.496, 0.718, 17.451], [5.187, 2.608, 23.086], [8.688, 4.076, 21.698], [8.694, 1.348, 21.503], [10.438, 5.193, 21.991], [1.691, 6.595, 21.507], [6.939, 10.441, 21.99], [10.149, 3.317, 15.91], [3.439, 3.76, 23.518], [10.074, 9.892, 13.328], [6.938, 5.193, 21.99], [3.439, 10.442, 21.996], [10.408, 5.332, 19.816], [3.526, 9.326, 15.758], [3.817, 3.96, 16.667], [6.68, 3.685, 16.485], [3.939, 6.85, 15.578], [1.692, 9.322, 21.699], [8.69, 7.86, 23.087], [3.421, 10.481, 19.871], [3.439, 6.568, 23.462], [10.439, 1.318, 23.462], [5.186, 4.074, 21.696], [3.553, 5.396, 19.747], [6.939, 9.009, 23.516], [6.828, 0.365, 19.926], [1.686, 5.04, 17.934], [10.362, 7.812, 19.094], [8.474, 5.434, 17.742], [5.684, 5.764, 17.776], [3.785, 0.774, 17.595], [0.772, 8.499, 15.431], [5.738, 2.289, 12.69], [1.883, 7.687, 17.531], [8.624, 3.047, 18.571], [0.519, 10.084, 14.728], [1.648, 6.234, 13.734], [7.039, 4.247, 18.303], [8.639, 6.348, 16.035], [3.489, 0.719, 15.742], [3.323, 4.079, 18.416], [3.343, 7.823, 19.574], [1.749, 0.908, 15.129], [0.447, 1.759, 16.245], [10.011, 0.189, 16.054], [5.842, 3.05, 18.883], [6.035, 2.029, 16.288], [6.613, 5.563, 13.314], [5.127, 4.841, 13.886]]}, "structure_after_r2SCAN": {"cell_angstrom": [10.5, 10.5, 29.0], "elements": "O O O O O O O O O Si O O Si Si O Si Si Si O O O O O O O Si O O O O O Si O O O O O O O O O O Si Si Si O Si O O O Si O O O Si Si O O Si Si Si O Si O Si Si O O Si O Si Si O Hf O O Hf Hf Hf O O Hf Hf O O O O Hf O O O O Hf Hf Hf Hf Hf O O O O Hf Hf O O O Hf O Hf O O O Hf Hf O O Hf O O Hf O Hf O O O Hf Hf O O O O O O Hf O O O O O O O O O O O O O O O O Al O Al Ga Ga Ga O O Ga O O Ga Ga O", "tags": "01101110110101000101001000100111001000011100110111111101000100000100111121112212122111121122111111222112222212221121222222121221111122122212111111111111111111111111", "positions_angstrom": [[2.528, 2.356, 8.02], [2.76, 8.589, 10.981], [9.053, 10.41, 10.806], [9.384, 2.866, 5.747], [2.81, 2.166, 12.588], [1.021, 3.979, 12.078], [8.262, 9.814, 17.961], [5.701, 1.542, 8.405], [4.392, 1.876, 10.604], [1.616, 7.707, 10.218], [9.777, 0.232, 6.017], [1.492, 6.29, 11.006], [1.121, 2.605, 8.794], [9.469, 0.463, 12.256], [4.651, 5.591, 5.477], [5.046, 5.304, 8.632], [5.757, 1.38, 6.792], [9.206, 9.07, 9.919], [10.267, 6.33, 7.833], [7.806, 3.891, 12.293], [6.161, 8.542, 8.135], [0.676, 4.146, 8.637], [5.618, 8.496, 15.439], [8.3, 8.687, 6.465], [2.06, 7.514, 8.618], [2.782, 2.344, 6.401], [4.127, -0.04, 12.354], [6.246, 7.569, 5.692], [6.214, 5.723, 7.6], [7.853, 8.126, 9.971], [0.102, 8.309, 10.308], [0.831, 5.554, 12.299], [2.756, 3.814, 5.713], [6.211, 10.37, 6.318], [7.028, 2.178, 10.509], [10.495, 1.789, 7.952], [9.468, 9.701, 8.471], [2.093, 6.323, 6.308], [4.251, 1.66, 6.179], [5.428, 8.79, 10.834], [1.375, 2.116, 10.28], [7.174, 6.212, 11.738], [6.706, 8.83, 6.638], [8.045, 3.649, 6.333], [4.132, 8.94, 11.813], [4.406, 1.349, 14.759], [3.29, 5.213, 6.296], [9.715, 5.799, 12.434], [0.184, 1.528, 12.401], [5.247, 6.595, 9.642], [4.275, 1.565, 12.2], [5.456, 4.002, 9.485], [8.161, 1.283, 12.79], [8.096, 7.776, 16.569], [1.117, 7.121, 7.347], [7.189, 2.362, 12.104], [1.428, 1.684, 5.752], [7.371, 4.934, 5.505], [9.78, 4.975, 8.599], [1.388, 2.443, 11.861], [6.162, 5.963, 5.994], [6.855, 2.518, 6.357], [9.676, 9.382, 6.9], [8.59, 4.231, 7.773], [10.389, 1.69, 6.321], [6.212, 7.962, 9.662], [3.717, 4.89, 7.826], [0.492, 8.458, 6.655], [4.168, 8.088, 14.857], [9.076, 5.122, 10.058], [5.621, 2.415, 9.725], [8.476, 5.262, 11.553], [2.848, 8.73, 23.246], [1.204, 6.369, 15.594], [9.822, 0.355, 19.683], [0.906, 9.962, 17.784], [1.099, 2.33, 22.816], [1.099, 7.579, 22.813], [9.682, 3.937, 17.349], [6.351, 6.289, 23.182], [2.695, 2.362, 19.152], [2.848, 4.915, 21.715], [4.599, 7.578, 22.814], [0.312, 2.171, 17.706], [9.863, 5.622, 15.902], [4.204, 8.057, 13.204], [6.451, 5.093, 19.606], [9.852, 10.165, 21.715], [4.632, 8.382, 17.888], [6.685, 5.804, 14.773], [9.847, 3.48, 23.239], [4.598, 9.045, 21.426], [1.175, 0.988, 19.106], [4.508, 1.118, 18.985], [4.732, 6.639, 19.084], [9.848, 8.778, 17.193], [4.682, 4.858, 15.532], [6.633, 7.648, 18.955], [9.85, 6.291, 23.182], [2.85, 1.04, 23.188], [1.1, 3.794, 21.424], [6.475, 8.956, 17.228], [2.729, 8.977, 17.877], [8.101, 9.049, 21.422], [1.101, 1.067, 21.234], [8.102, 6.32, 21.228], [8.099, 2.328, 22.808], [9.85, 8.732, 23.24], [7.988, 0.952, 19.07], [6.346, 3.478, 23.235], [4.596, 1.066, 21.228], [6.35, 1.039, 23.179], [8.154, 6.391, 19.174], [1.134, 6.32, 19.076], [4.599, 6.317, 21.23], [6.077, 0.521, 17.192], [4.597, 2.328, 22.809], [8.098, 3.797, 21.421], [8.104, 1.069, 21.226], [9.848, 4.914, 21.714], [1.102, 6.316, 21.23], [6.349, 10.162, 21.713], [9.528, 3.014, 15.638], [2.849, 3.481, 23.241], [9.919, 9.684, 13.085], [6.348, 4.914, 21.713], [2.849, 10.163, 21.719], [9.861, 5.04, 19.518], [3.031, 9.1, 15.503], [3.25, 3.771, 16.316], [6.165, 3.471, 16.177], [3.544, 6.654, 15.424], [1.102, 9.043, 21.422], [8.1, 7.581, 22.81], [2.842, 10.259, 19.604], [2.849, 6.289, 23.185], [9.849, 1.039, 23.185], [4.596, 3.795, 21.419], [2.959, 5.113, 19.453], [6.35, 8.73, 23.239], [6.243, 0.076, 19.635], [1.148, 4.87, 17.54], [9.829, 7.543, 18.892], [7.905, 5.18, 17.472], [5.143, 5.492, 17.501], [3.354, 0.5, 17.327], [0.266, 8.136, 15.29], [5.705, 2.201, 12.752], [1.373, 7.466, 17.353], [8.049, 2.807, 18.288], [0.176, 9.729, 14.59], [1.464, 6.022, 13.692], [6.457, 4.026, 18.003], [8.095, 6.129, 15.79], [3.034, 0.488, 15.49], [2.776, 3.837, 18.072], [2.799, 7.568, 19.365], [1.282, 0.648, 14.97], [-0.105, 1.489, 15.968], [9.538, -0.131, 15.801], [5.272, 2.809, 18.561], [5.597, 1.787, 16.004], [6.203, 5.453, 13.032], [4.679, 4.733, 13.527]]}, "run_times": ["melt and quench of 2 cells with the learned potential PET-MAD, 64 runs (164 atoms): 2,758 to 4,999 s each on 4 vCPUs (AMD EPYC, Intel Xeon).", "r²SCAN relaxation, 128 runs (164 atoms): 114 to 558 s each on 16 vCPUs (AMD EPYC, Intel Xeon).", "HSE06 single point, 4 runs (164 atoms): 427 to 525 s each on 16 vCPUs (AMD EPYC)."]}